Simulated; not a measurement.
{"formula": "Sr3MgRe2N6", "space_group": "P-3m1", "property": "Bader charges", "method": {"name": "r²SCAN, with Bader's analysis of the density", "program": "our DFT code", "known_error": "In our tests on over 100 crystals, our DFT code's and VASP's mean charges of an element differed by 0.01 e in the median, and by about 0.3 e at most, in perchlorates, where our DFT code's match a calculation with all the electrons."}, "notes": ["A Bader charge is not an oxidation state: in a salt it's usually smaller, and in an alloy it also counts how the atoms share the space.", "Our own script averages the atoms' charges, and gives any maximum of the density on a bond between two like atoms of a non-metal or metalloid to those atoms.", "The values leave out spin–orbit coupling.", "The remaining notes are on the crystal's structure and ground state.", "The gap in r²SCAN is typically 20 to 30% too narrow, by our tests."], "values": {"mean_charges_e": {"Sr": 1.55, "Mg": 1.74, "Re": 1.31, "N": -1.5}, "mean_basin_volumes_Å3": {"Sr": 18.4, "Mg": 4.9, "Re": 22.0, "N": 17.3}}, "structure": {"cell": {"a": 5.977, "c": 6.718}, "sites": [["Sr", "1a", 0, 0, 0], ["Sr", "2d", "1/3", "2/3", 0.302], ["Mg", "1b", 0, 0, 0.5], ["Re", "2d", "1/3", "2/3", 0.768], ["N", "6i", 0.1666, 0.8334, 0.7054]], "relaxed_in": "r²SCAN", "starting_structure": "a calculated one from the Alexandria database"}, "ground_state": {"method": "r²SCAN", "program": "our DFT code", "energy_above_hull_meV_per_atom": 0, "magnetic_order": "none"}, "run_times": {"this_property": ["Our DFT code, r²SCAN single point with Bader charges (12 atoms, 243 k-points): 13 s on 4 vCPUs (AMD EPYC)."]}}